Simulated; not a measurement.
{"formula": "Sr4ScTi3O12", "space_group": "Im-3m", "property": "electric field gradients and quadrupole couplings", "method": {"name": "r²SCAN", "program": "dft", "known_error": "In our tests on 74 crystals, none a known magnet or with a U, 83 quadrupole couplings lay typically 10% from the measured ones, but small ones can be far off, and in four salts with nearly degenerate d orbitals Fe's Mössbauer splittings were mostly 1.6 to 3 times too large."}, "notes": ["The gradients are for atoms at rest. Vzz is the tensor's principal value of largest size. A coupling is the size of eQVzz/h, for the isotope's tabulated quadrupole moment Q (Stone, IAEA, INDC(NDS)-0833, 2021). A site's number counts its element's sites in the structure's order.", "The gradients are those of the magnetic state, whose order, uneven filling of the orbitals or slight distortion can give a site a gradient or an asymmetry that the structure's symmetry forbids. Where it makes a site's atoms differ, the largest is given. An NQR line leaves out the hyperfine field of that order, which would split it.", "The remaining notes are on the crystal's structure and ground state.", "Without a U, r²SCAN can turn an insulating oxide or halide with moments into a metal.", "r²SCAN can give a metal moments that are too large, or that the real one lacks, and can choose the wrong order."], "caution": "Some of these results are doubtful; see the notes after them.", "structure": {"cell": {"a": 7.911}, "sites": [["Sr", "8c", 0.25, 0.25, 0.25], ["Sc", "2a", 0, 0, 0], ["Ti", "6b", 0, 0.5, 0.5], ["O", "12d", 0.25, 0, 0.5], ["O", "12e", 0.2595, 0, 0]], "relaxed_in": "r²SCAN", "starting_structure": "a calculated one from the Alexandria database"}, "values": {"sites": {"Sr": {"Vzz_1e21_V_per_m2": 0.35, "asymmetry": 0.0, "isotope": "87Sr", "quadrupole_coupling_size_MHz": 2.57, "highest_NQR_line_MHz": 0.429}, "Sc": {"Vzz_1e21_V_per_m2": 0.0}, "Ti": {"Vzz_1e21_V_per_m2": -5.34, "asymmetry": 0.0, "Vzz_axis": "along ⟨100⟩ (towards a neighbouring O)", "isotope": "49Ti", "quadrupole_coupling_size_MHz": 31.9, "highest_NQR_line_MHz": 6.84}, "O1": {"Vzz_1e21_V_per_m2": 0.53, "asymmetry": 0.0, "isotope": "17O", "quadrupole_coupling_size_MHz": 0.326, "highest_NQR_line_MHz": 0.098}, "O2": {"Vzz_1e21_V_per_m2": -2.05, "asymmetry": 0.0, "isotope": "17O", "quadrupole_coupling_size_MHz": 1.27, "highest_NQR_line_MHz": 0.38}}}, "ground_state": {"method": "r²SCAN", "program": "dft", "energy_above_hull_meV_per_atom": 31, "magnetic_order": "ferromagnetic", "kind_of_order_is_decided_in_this_method": false}, "notes_on_the_results": {"notes": ["Among the atoms of Ti, Vzz lies along 3 different directions.", "At Sr, O1 and O2, a coarser mesh of k-points may change the gradient by up to a quarter, or by 0.04 × 10²¹ V/m² where it is small.", "The remaining notes are on the crystal's structure and ground state.", "The magnetic order is undecided, since the lowest states are too close to rank with confidence.", "The ground state's Fermi level lies about 0.3 eV below a gap of about 2.6 eV, with 1 hole between them for every 20 atoms. A functional without exact exchange, or a high symmetry, can spread out a carrier that the real crystal traps."]}, "run_times": {"this_property": ["r²SCAN single point with electric field gradients, 2 runs (20 atoms, spin-polarised): 22 s (8×8×8 k-mesh) and 26 s (10×10×10 k-mesh) on 16 vCPUs (AMD EPYC)."]}}